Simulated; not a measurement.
{"material": "amorphous Y₂O₃ on AlGaAs₂", "family": "amorphous insulators on silicon, germanium and other cubic channels", "design": {"channel": "AlGaAs2", "host": "Y", "guest": null, "share": 0.1, "nitrogen": 0}, "what": "one periodic stack of amorphous Y₂O₃ and AlGaAs₂(001), with two interfaces", "formula": "Al24Ga24Y50As40O87", "method": "A stack is periodic, with two abrupt interfaces on AlGaAs₂(001), and has no native oxide, interlayer, hydrogen or fixed charge. Both of the channel's faces end in Al and Ga. The insulator has just enough extra anions to take the electrons of the faces' cut bonds. The channel is an unstrained, ordered cell of eight atoms, and not a random alloy. The insulator was melted and quenched between the faces by the learned potential PET-MAD, with every mass set to 25 u, under restraints that keep the channel whole, its back bonds free of anions, the anions apart and the film unpolarised. Then r²SCAN relaxed it for up to about eight steps at one k-point, with the channel's inner planes held, and lined up the two sides by the potentials at their atoms. The insulator's edges are medians over 6 cells of the glass alone, which PET-MAD quenched and r²SCAN relaxed. They are from PBE0 with 1/ε∞ of exact exchange, in one snapshot of PET-MAD's zero-point and 300 K vibrations. The channel's edges are HSE06's at r²SCAN's lattice, with the valence edge raised as spin–orbit coupling raises r²SCAN's. The code is our DFT code, but for the channel's lattice and spin–orbit shift and the glass's ε∞, which are VASP's.", "check_against_measurements": {"summary": "This method failed its check, against internal photoemission from one group on 12 channels and photoemission from seven groups on silicon. Between channels, a change in the insulator's conduction edge over the channel's valence edge was 0.68 eV off (root mean square), where 0.5 was allowed and predicting no change gives 0.70. A change of insulator was 0.69 eV off for electrons, against 0.64, and 0.87 for holes, against 0.92. Without silica, both were about twice as far off as predicting no change. Against internal photoemission, the conduction edges of insulators other than silica lay 0.5 eV too low on silicon, on average, and 0.5 eV too high on germanium. Barriers for holes were 0.7 eV too high on average, and Al₂O₃'s and HfO₂'s on silicon 0.9 to 2.3 eV too high. Nine of the alloy channels weren't compared, SiGe among them. The channel's gap, which the barrier for electrons subtracts, is unchecked, as are the density, the permittivity and the bonds.", "properties": {}}, "caveats": ["The potential feels no long-range field, and it sets where the ions near the interface end up, and so the interface's dipole. Melting eight pairs again in r²SCAN moved their mean barriers by up to 0.7 eV, and the standard errors leave that out.", "A stack has a gap if r²SCAN gives it over 0.3 eV at its one k-point. The others are averaged in, and the mean is unsound if they are the majority.", "By our own rule, a cell is partly crystallised if its cations' strongest Bragg peak is over half a perfect crystal's. Glassy ones have 0.15 to 0.4 of it, and some lie between.", "The hybrid's gaps of these glasses can miss those of real films by about 2 eV either way. Silica's is 9.9 eV against a measured 8.9 (Afanas'ev and Stesmans, 2000)."], "this_stack": {"electron_barrier_ev": 1.317, "hole_barrier_ev": 2.411, "r2scan_gap_at_one_k_point_ev": 2.12}, "mean_of_all_stacks": {"electron_barrier_ev": 1.066, "hole_barrier_ev": 2.662, "percent_with_a_gap": 100.0}, "partly_crystallised": false, "strongest_bragg_peak_of_the_cations": 0.293, "mean_atom_of_the_channel_faces": {"bonds_to_insulator_anions": 2.0, "bonds_to_insulator_cations": 0.0, "bonds_along_the_face": 0.0, "share_with_under_four_bonds": 0.0}, "largest_force_left_ev_angstrom": 0.093, "quench_ps": 13.8, "structure_from_learned_potential": {"lattice_angstrom": [[11.347, 0.0, 0.0], [0.0, 11.347, 0.0], [0.0, 0.0, 31.338]], "sites_fractional": [["Al", 0.9884, 0.9884, 0.4558], ["Ga", 0.2941, 0.2827, 0.4591], ["Al", 0.0122, 0.535, 0.4515], ["Ga", 0.238, 0.7224, 0.4466], ["Al", 0.5186, 0.0315, 0.4574], ["Ga", 0.7631, 0.2245, 0.453], ["Al", 0.5043, 0.4847, 0.4556], ["Ga", 0.7921, 0.7694, 0.4534], ["As", 0.1314, 0.3809, 0.413], ["As", 0.3787, 0.1323, 0.4099], ["As", 0.1261, 0.8742, 0.4081], ["As", 0.385, 0.6138, 0.4069], ["As", 0.642, 0.3731, 0.411], ["As", 0.8897, 0.1202, 0.4058], ["As", 0.6232, 0.8715, 0.4149], ["As", 0.8802, 0.6328, 0.4033], ["Al", 0.0088, 0.2571, 0.3636], ["Ga", 0.2512, 0.0035, 0.3637], ["Al", 0.0065, 0.7561, 0.3599], ["Ga", 0.2491, 0.4978, 0.3623], ["Al", 0.5065, 0.2552, 0.3639], ["Ga", 0.7495, 0.9991, 0.3637], ["Al", 0.5027, 0.7511, 0.3636], ["Ga", 0.75, 0.5001, 0.3621], ["As", 0.1246, 0.125, 0.3168], ["As", 0.3754, 0.375, 0.3168], ["As", 0.1246, 0.625, 0.3168], ["As", 0.3754, 0.875, 0.3168], ["As", 0.6246, 0.125, 0.3168], ["As", 0.8754, 0.375, 0.3168], ["As", 0.6246, 0.625, 0.3168], ["As", 0.8754, 0.875, 0.3168], ["Al", 0.0, 0.0, 0.2716], ["Ga", 0.25, 0.25, 0.2716], ["Al", 0.0, 0.5, 0.2716], ["Ga", 0.25, 0.75, 0.2716], ["Al", 0.5, 0.0, 0.2716], ["Ga", 0.75, 0.25, 0.2716], ["Al", 0.5, 0.5, 0.2716], ["Ga", 0.75, 0.75, 0.2716], ["As", 0.1246, 0.375, 0.2263], ["As", 0.3754, 0.125, 0.2263], ["As", 0.1246, 0.875, 0.2263], ["As", 0.3754, 0.625, 0.2263], ["As", 0.6246, 0.375, 0.2263], ["As", 0.8754, 0.125, 0.2263], ["As", 0.6246, 0.875, 0.2263], ["As", 0.8754, 0.625, 0.2263], ["Al", 0.0, 0.25, 0.181], ["Ga", 0.25, 0.0, 0.181], ["Al", 0.0, 0.75, 0.181], ["Ga", 0.25, 0.5, 0.181], ["Al", 0.5, 0.25, 0.181], ["Ga", 0.75, 0.0, 0.181], ["Al", 0.5, 0.75, 0.181], ["Ga", 0.75, 0.5, 0.181], ["As", 0.1246, 0.125, 0.1358], ["As", 0.3754, 0.375, 0.1358], ["As", 0.1246, 0.625, 0.1358], ["As", 0.3754, 0.875, 0.1358], ["As", 0.6246, 0.125, 0.1358], ["As", 0.8754, 0.375, 0.1358], ["As", 0.6246, 0.625, 0.1358], ["As", 0.8754, 0.875, 0.1358], ["Al", 0.0034, 0.9965, 0.088], ["Ga", 0.2516, 0.2438, 0.0897], ["Al", 0.9975, 0.4977, 0.0901], ["Ga", 0.25, 0.7511, 0.0868], ["Al", 0.5029, 0.9936, 0.0889], ["Ga", 0.7576, 0.2456, 0.0894], ["Al", 0.4961, 0.5038, 0.0902], ["Ga", 0.7469, 0.752, 0.0913], ["As", 0.1118, 0.3597, 0.0444], ["As", 0.3775, 0.1143, 0.0428], ["As", 0.1256, 0.8731, 0.0381], ["As", 0.373, 0.6237, 0.0394], ["As", 0.6301, 0.3812, 0.0493], ["As", 0.8766, 0.1129, 0.0402], ["As", 0.6245, 0.8666, 0.042], ["As", 0.8663, 0.6243, 0.0466], ["Al", 0.0272, 0.1999, 0.992], ["Ga", 0.2432, 0.0091, 0.9904], ["Al", 0.9682, 0.7607, 0.9991], ["Ga", 0.2615, 0.4637, 0.0031], ["Al", 0.4978, 0.2674, 0.0076], ["Ga", 0.7684, 0.9671, 0.9936], ["Al", 0.519, 0.7294, 0.9926], ["Ga", 0.7181, 0.5255, 0.0003], ["Y", 0.2345, 0.965, 0.515], ["Y", 0.1995, 0.4825, 0.8804], ["Y", 0.9848, 0.4628, 0.9576], ["O", 0.4587, 0.7225, 0.6747], ["Y", 0.8936, 0.9346, 0.7343], ["O", 0.6031, 0.8437, 0.552], ["O", 0.8322, 0.9482, 0.8021], ["O", 0.8039, 0.2597, 0.5096], ["O", 0.4567, 0.2277, 0.5741], ["Y", 0.446, 0.5972, 0.8099], ["O", 0.2722, 0.0491, 0.5746], ["O", 0.3311, 0.7722, 0.8148], ["O", 0.6899, 0.8553, 0.6449], ["O", 0.2859, 0.4337, 0.5717], ["O", 0.1055, 0.5974, 0.5734], ["O", 0.7134, 0.6097, 0.6809], ["O", 0.7736, 0.0705, 0.7031], ["O", 0.9628, 0.3674, 0.8017], ["O", 0.3928, 0.4383, 0.8945], ["O", 0.709, 0.6089, 0.8691], ["O", 0.4447, 0.9882, 0.5037], ["Y", 0.353, 0.2854, 0.9274], ["Y", 0.1498, 0.026, 0.7776], ["Y", 0.4714, 0.0123, 0.5753], ["O", 0.5818, 0.7522, 0.7944], ["Y", 0.8987, 0.2445, 0.5747], ["O", 0.7971, 0.3965, 0.7036], ["Y", 0.0729, 0.4764, 0.6308], ["O", 0.0149, 0.6565, 0.9624], ["O", 0.1888, 0.442, 0.95], ["Y", 0.3858, 0.9211, 0.6772], ["Y", 0.6095, 0.7373, 0.723], ["O", 0.7164, 0.2359, 0.7762], ["O", 0.7657, 0.5433, 0.7834], ["O", 0.7755, 0.242, 0.632], ["O", 0.5375, 0.4072, 0.8171], ["O", 0.5207, 0.9223, 0.732], ["O", 0.2183, 0.2384, 0.7678], ["O", 0.5646, 0.5692, 0.497], ["O", 0.6134, 0.6232, 0.9665], ["O", 0.715, 0.6214, 0.5932], ["O", 0.2983, 0.272, 0.6498], ["O", 0.0841, 0.8496, 0.7583], ["O", 0.5239, 0.0702, 0.6524], ["O", 0.7857, 0.1543, 0.865], ["Y", 0.5646, 0.7365, 0.6119], ["Y", 0.0484, 0.9568, 0.6155], ["O", 0.5119, 0.4602, 0.6328], ["O", 0.466, 0.1783, 0.8813], ["Y", 0.8763, 0.9853, 0.8709], ["O", 0.0458, 0.9119, 0.8968], ["O", 0.0745, 0.3231, 0.5791], ["Y", 0.5973, 0.1134, 0.733], ["O", 0.9106, 0.8099, 0.5805], ["Y", 0.8751, 0.5641, 0.7266], ["Y", 0.1813, 0.1902, 0.695], ["Y", 0.3442, 0.7932, 0.8894], ["O", 0.9722, 0.6125, 0.6653], ["Y", 0.8371, 0.7309, 0.6388], ["Y", 0.7597, 0.2432, 0.9332], ["O", 0.6292, 0.1327, 0.4693], ["Y", 0.9933, 0.7269, 0.8978], ["O", 0.0627, 0.3581, 0.6975], ["Y", 0.1028, 0.7373, 0.6948], ["O", 0.1435, 0.1255, 0.9672], ["O", 0.9997, 0.4992, 0.8918], ["O", 0.4161, 0.3818, 0.4823], ["O", 0.808, 0.7598, 0.7393], ["Y", 0.8971, 0.1869, 0.802], ["Y", 0.1394, 0.4417, 0.528], ["Y", 0.2599, 0.7257, 0.5989], ["Y", 0.4642, 0.4692, 0.5584], ["O", 0.9568, 0.6688, 0.8297], ["O", 0.225, 0.5953, 0.6576], ["Y", 0.58, 0.4922, 0.8998], ["O", 0.1242, 0.6274, 0.4737], ["O", 0.0748, 0.596, 0.7475], ["Y", 0.4836, 0.2612, 0.6454], ["Y", 0.4645, 0.9165, 0.8026], ["O", 0.9465, 0.2629, 0.9509], ["Y", 0.7849, 0.9154, 0.543], ["O", 0.955, 0.5007, 0.502], ["O", 0.2434, 0.5161, 0.8098], ["O", 0.8024, 0.7078, 0.5079], ["O", 0.7121, 0.3631, 0.8802], ["O", 0.7117, 0.0322, 0.9423], ["Y", 0.7221, 0.4511, 0.6356], ["Y", 0.1384, 0.6981, 0.8039], ["Y", 0.7798, 0.7466, 0.8111], ["O", 0.0714, 0.0361, 0.4969], ["Y", 0.1575, 0.0686, 0.8901], ["O", 0.0302, 0.0869, 0.8367], ["O", 0.1835, 0.6826, 0.879], ["Y", 0.8977, 0.2324, 0.6907], ["O", 0.4118, 0.8637, 0.6093], ["O", 0.203, 0.8468, 0.651], ["O", 0.4771, 0.6585, 0.8787], ["O", 0.3107, 0.9873, 0.9346], ["O", 0.1439, 0.8406, 0.5591], ["O", 0.8739, 0.9018, 0.4763], ["Y", 0.4933, 0.7523, 0.5077], ["Y", 0.8513, 0.4851, 0.8452], ["Y", 0.7748, 0.525, 0.536], ["O", 0.8802, 0.4439, 0.5947], ["O", 0.8075, 0.8142, 0.8798], ["O", 0.9619, 0.8646, 0.6703], ["O", 0.9928, 0.1176, 0.7442], ["O", 0.6471, 0.3955, 0.5608], ["O", 0.2647, 0.0263, 0.7182], ["Y", 0.6154, 0.2258, 0.532], ["O", 0.2217, 0.2596, 0.8761], ["Y", 0.3425, 0.2117, 0.8217], ["O", 0.8856, 0.0444, 0.5862], ["Y", 0.6189, 0.2312, 0.8378], ["Y", 0.6345, 0.7649, 0.9026], ["Y", 0.6368, 0.4124, 0.7531], ["Y", 0.1193, 0.4092, 0.7661], ["Y", 0.0139, 0.7177, 0.5326], ["O", 0.2788, 0.0287, 0.8317], ["O", 0.3107, 0.7898, 0.4925], ["O", 0.0421, 0.1325, 0.6504], ["O", 0.8703, 0.8545, 0.9742], ["Y", 0.2538, 0.2369, 0.5794], ["O", 0.4967, 0.56, 0.7415], ["O", 0.502, 0.1139, 0.7946], ["O", 0.4292, 0.6574, 0.5659], ["Y", 0.7253, 0.0456, 0.6346], ["O", 0.7823, 0.44, 0.9568], ["O", 0.3851, 0.3615, 0.9919], ["O", 0.5379, 0.2874, 0.711], ["Y", 0.5118, 0.0307, 0.927], ["O", 0.5528, 0.2206, 0.9582], ["O", 0.4865, 0.822, 0.9498], ["O", 0.6592, 0.0704, 0.5668], ["O", 0.2165, 0.2624, 0.5088], ["Y", 0.4009, 0.5438, 0.6808], ["O", 0.5194, 0.9094, 0.8717]]}, "structure_after_r2scan": {"lattice_angstrom": [[11.347, 0.0, 0.0], [0.0, 11.347, 0.0], [0.0, 0.0, 31.338]], "sites_fractional": [["Al", 0.9863, 0.978, 0.4569], ["Ga", 0.286, 0.2794, 0.4597], ["Al", 0.0121, 0.5493, 0.4511], ["Ga", 0.248, 0.729, 0.4478], ["Al", 0.5121, 0.0451, 0.4578], ["Ga", 0.7592, 0.233, 0.4529], ["Al", 0.5014, 0.467, 0.4567], ["Ga", 0.7751, 0.7748, 0.4528], ["As", 0.1263, 0.385, 0.4138], ["As", 0.3709, 0.1347, 0.4084], ["As", 0.1272, 0.8718, 0.4078], ["As", 0.3875, 0.6088, 0.4088], ["As", 0.6401, 0.3722, 0.4083], ["As", 0.8876, 0.1183, 0.4084], ["As", 0.6162, 0.882, 0.4141], ["As", 0.8728, 0.6389, 0.4038], ["Al", 0.0068, 0.2548, 0.3648], ["Ga", 0.2499, 0.0019, 0.3632], ["Al", 0.0051, 0.7552, 0.3603], ["Ga", 0.2484, 0.4976, 0.363], ["Al", 0.5033, 0.2532, 0.3631], ["Ga", 0.749, 0.0012, 0.3642], ["Al", 0.5021, 0.7501, 0.3646], ["Ga", 0.7509, 0.5014, 0.3616], ["As", 0.1246, 0.125, 0.3168], ["As", 0.3754, 0.375, 0.3168], ["As", 0.1246, 0.625, 0.3168], ["As", 0.3754, 0.875, 0.3168], ["As", 0.6246, 0.125, 0.3168], ["As", 0.8754, 0.375, 0.3168], ["As", 0.6246, 0.625, 0.3168], ["As", 0.8754, 0.875, 0.3168], ["Al", 0.0, 0.0, 0.2716], ["Ga", 0.25, 0.25, 0.2716], ["Al", 0.0, 0.5, 0.2716], ["Ga", 0.25, 0.75, 0.2716], ["Al", 0.5, 0.0, 0.2716], ["Ga", 0.75, 0.25, 0.2716], ["Al", 0.5, 0.5, 0.2716], ["Ga", 0.75, 0.75, 0.2716], ["As", 0.1246, 0.375, 0.2263], ["As", 0.3754, 0.125, 0.2263], ["As", 0.1246, 0.875, 0.2263], ["As", 0.3754, 0.625, 0.2263], ["As", 0.6246, 0.375, 0.2263], ["As", 0.8754, 0.125, 0.2263], ["As", 0.6246, 0.875, 0.2263], ["As", 0.8754, 0.625, 0.2263], ["Al", 0.0, 0.25, 0.181], ["Ga", 0.25, 0.0, 0.181], ["Al", 0.0, 0.75, 0.181], ["Ga", 0.25, 0.5, 0.181], ["Al", 0.5, 0.25, 0.181], ["Ga", 0.75, 0.0, 0.181], ["Al", 0.5, 0.75, 0.181], ["Ga", 0.75, 0.5, 0.181], ["As", 0.1246, 0.125, 0.1358], ["As", 0.3754, 0.375, 0.1358], ["As", 0.1246, 0.625, 0.1358], ["As", 0.3754, 0.875, 0.1358], ["As", 0.6246, 0.125, 0.1358], ["As", 0.8754, 0.375, 0.1358], ["As", 0.6246, 0.625, 0.1358], ["As", 0.8754, 0.875, 0.1358], ["Al", 0.0031, 0.9969, 0.088], ["Ga", 0.2517, 0.2443, 0.0895], ["Al", 0.9989, 0.4968, 0.0903], ["Ga", 0.2488, 0.7526, 0.0873], ["Al", 0.501, 0.9967, 0.089], ["Ga", 0.7573, 0.2457, 0.0901], ["Al", 0.4932, 0.5065, 0.0905], ["Ga", 0.7463, 0.753, 0.0923], ["As", 0.1117, 0.3595, 0.0442], ["As", 0.3775, 0.118, 0.0413], ["As", 0.1256, 0.8749, 0.0382], ["As", 0.37, 0.6264, 0.0398], ["As", 0.6287, 0.3822, 0.0509], ["As", 0.8759, 0.1161, 0.0412], ["As", 0.6258, 0.8708, 0.0439], ["As", 0.8679, 0.6252, 0.0481], ["Al", 0.0238, 0.2044, 0.9922], ["Ga", 0.2384, 0.0144, 0.9895], ["Al", 0.9654, 0.7636, 0.0003], ["Ga", 0.2587, 0.4664, 0.0025], ["Al", 0.4956, 0.2751, 0.007], ["Ga", 0.7673, 0.9722, 0.9949], ["Al", 0.5187, 0.7365, 0.9959], ["Ga", 0.7185, 0.5271, 0.0033], ["Y", 0.2378, 0.9742, 0.5144], ["Y", 0.1918, 0.484, 0.8802], ["Y", 0.9795, 0.4677, 0.9574], ["O", 0.4543, 0.7271, 0.6763], ["Y", 0.8902, 0.9408, 0.734], ["O", 0.5731, 0.862, 0.5498], ["O", 0.8324, 0.9574, 0.8027], ["O", 0.7866, 0.2892, 0.5083], ["O", 0.4426, 0.2408, 0.5763], ["Y", 0.4361, 0.5931, 0.8159], ["O", 0.2579, 0.0555, 0.5768], ["O", 0.3276, 0.77, 0.818], ["O", 0.7009, 0.8733, 0.6227], ["O", 0.2748, 0.4433, 0.5707], ["O", 0.097, 0.6068, 0.5745], ["O", 0.7049, 0.6308, 0.6787], ["O", 0.7668, 0.072, 0.7029], ["O", 0.9551, 0.3767, 0.8012], ["O", 0.3999, 0.4503, 0.8911], ["O", 0.7087, 0.6154, 0.874], ["O", 0.4329, 0.0456, 0.5056], ["Y", 0.3615, 0.2967, 0.9237], ["Y", 0.1476, 0.0357, 0.7775], ["Y", 0.4627, 0.0199, 0.5766], ["O", 0.5776, 0.7559, 0.7996], ["Y", 0.8799, 0.2579, 0.5738], ["O", 0.7826, 0.4089, 0.704], ["Y", 0.0623, 0.4839, 0.6304], ["O", 0.008, 0.6609, 0.9625], ["O", 0.1846, 0.4504, 0.9496], ["Y", 0.3754, 0.925, 0.6781], ["Y", 0.5965, 0.7339, 0.7286], ["O", 0.715, 0.2378, 0.7762], ["O", 0.7493, 0.5487, 0.7843], ["O", 0.7743, 0.2526, 0.6344], ["O", 0.503, 0.3746, 0.8094], ["O", 0.5118, 0.919, 0.7335], ["O", 0.2127, 0.2484, 0.7667], ["O", 0.5574, 0.5406, 0.5012], ["O", 0.6134, 0.6292, 0.9713], ["O", 0.6991, 0.6254, 0.5906], ["O", 0.2859, 0.2801, 0.6501], ["O", 0.0813, 0.8567, 0.7581], ["O", 0.5167, 0.0729, 0.6537], ["O", 0.7885, 0.1629, 0.8668], ["Y", 0.5559, 0.7463, 0.6124], ["Y", 0.0427, 0.9662, 0.6138], ["O", 0.5009, 0.4635, 0.637], ["O", 0.4641, 0.1773, 0.8812], ["Y", 0.8808, 0.9926, 0.8703], ["O", 0.0511, 0.916, 0.8937], ["O", 0.0606, 0.3305, 0.5791], ["Y", 0.5904, 0.1098, 0.7327], ["O", 0.9064, 0.8114, 0.5762], ["Y", 0.8615, 0.5755, 0.7268], ["Y", 0.1693, 0.1961, 0.6944], ["Y", 0.34, 0.7956, 0.8928], ["O", 0.9627, 0.618, 0.6661], ["Y", 0.8333, 0.7341, 0.6342], ["Y", 0.7541, 0.2478, 0.9326], ["O", 0.6342, 0.1328, 0.4688], ["Y", 0.9905, 0.7333, 0.8983], ["O", 0.0506, 0.3633, 0.6981], ["Y", 0.093, 0.7436, 0.6943], ["O", 0.1371, 0.1277, 0.9667], ["O", 0.9932, 0.5005, 0.8916], ["O", 0.4249, 0.353, 0.4818], ["O", 0.798, 0.7683, 0.7417], ["Y", 0.8955, 0.1945, 0.8026], ["Y", 0.1268, 0.451, 0.5286], ["Y", 0.2548, 0.73, 0.5988], ["Y", 0.458, 0.4687, 0.564], ["O", 0.9506, 0.6733, 0.8306], ["O", 0.2167, 0.6021, 0.6591], ["Y", 0.5875, 0.5044, 0.9096], ["O", 0.1307, 0.6336, 0.4741], ["O", 0.0643, 0.6038, 0.7482], ["Y", 0.471, 0.2641, 0.6467], ["Y", 0.4558, 0.9197, 0.8051], ["O", 0.9393, 0.27, 0.9528], ["Y", 0.7625, 0.9158, 0.5476], ["O", 0.945, 0.5321, 0.5018], ["O", 0.2366, 0.5225, 0.8099], ["O", 0.7253, 0.7164, 0.5042], ["O", 0.6972, 0.3705, 0.8788], ["O", 0.7052, 0.0367, 0.9444], ["Y", 0.712, 0.4587, 0.6352], ["Y", 0.1328, 0.7041, 0.8045], ["Y", 0.7747, 0.7559, 0.8128], ["O", 0.0732, 0.0358, 0.4951], ["Y", 0.1646, 0.0765, 0.8873], ["O", 0.0317, 0.0974, 0.8366], ["O", 0.1793, 0.6839, 0.8805], ["Y", 0.8866, 0.242, 0.6927], ["O", 0.4025, 0.8695, 0.6115], ["O", 0.1926, 0.8526, 0.6503], ["O", 0.4774, 0.6659, 0.8835], ["O", 0.3069, 0.9884, 0.9343], ["O", 0.148, 0.8435, 0.5567], ["O", 0.8853, 0.8773, 0.4805], ["Y", 0.5099, 0.7342, 0.507], ["Y", 0.8427, 0.4924, 0.8453], ["Y", 0.7572, 0.5259, 0.534], ["O", 0.8713, 0.4563, 0.5951], ["O", 0.806, 0.8243, 0.8805], ["O", 0.9511, 0.8684, 0.6689], ["O", 0.9872, 0.1245, 0.7446], ["O", 0.6425, 0.3898, 0.5672], ["O", 0.259, 0.0358, 0.7181], ["Y", 0.5902, 0.2344, 0.5285], ["O", 0.2264, 0.2707, 0.874], ["Y", 0.349, 0.231, 0.8172], ["O", 0.8771, 0.0547, 0.5847], ["Y", 0.6157, 0.2284, 0.8379], ["Y", 0.6316, 0.7771, 0.9044], ["Y", 0.6246, 0.4089, 0.7534], ["Y", 0.1103, 0.4175, 0.7651], ["Y", 0.0158, 0.73, 0.5299], ["O", 0.2788, 0.0357, 0.8295], ["O", 0.3327, 0.8067, 0.4892], ["O", 0.0312, 0.1342, 0.6516], ["O", 0.8694, 0.8598, 0.9758], ["Y", 0.2411, 0.2444, 0.5791], ["O", 0.4866, 0.5653, 0.7451], ["O", 0.5018, 0.1113, 0.7949], ["O", 0.4278, 0.6591, 0.5674], ["Y", 0.7221, 0.0613, 0.6333], ["O", 0.7704, 0.4458, 0.9561], ["O", 0.3853, 0.37, 0.9896], ["O", 0.5326, 0.2834, 0.7115], ["Y", 0.5065, 0.0351, 0.9289], ["O", 0.5531, 0.2327, 0.9573], ["O", 0.4868, 0.8294, 0.9531], ["O", 0.6481, 0.0884, 0.5669], ["O", 0.2037, 0.2737, 0.5089], ["Y", 0.39, 0.5515, 0.6834], ["O", 0.5124, 0.9143, 0.8739]]}, "definitions": "The barrier for holes is the channel's valence edge less the insulator's, and that for electrons is the insulator's conduction edge less the channel's. By our own rule, the glass's valence edge passes over one filled level for every 20 anions, which in oxides usually puts it 0.2 to 0.7 eV under the highest, and with nitrogen can put it further. Its conduction edge passes over up to as many empty levels that are spread over fewer than ten atoms.", "run_times": ["r²SCAN and HSE06 on the channel's crystal in our DFT code (8 atoms): 41 s on 16 vCPUs (AMD EPYC).", "melt, quench and vibrations of the glass with PET-MAD, 6 runs (100 atoms): 794 to 1,457 s each on 4 vCPUs (AMD EPYC, Intel Xeon).", "r²SCAN relaxation of the glass in our DFT code, 6 runs (100 atoms): 71 to 793 s each on 16 vCPUs (AMD EPYC, Intel Xeon).", "levels of the glass in our DFT code, once with HSE06 and twice with dielectric-dependent PBE0, 6 runs (100 atoms): 268 to 374 s each on 16 vCPUs (AMD EPYC, Intel Xeon).", "melt and quench of the insulator on the channel with PET-MAD, 10 runs (225 atoms): 452 to 1,203 s each on 16 vCPUs (AMD EPYC, Intel Xeon).", "r²SCAN relaxation of the stack in our DFT code, 10 runs (225 atoms): 166 to 620 s each on 16 vCPUs (AMD EPYC, Intel Xeon)."]}